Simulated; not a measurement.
{"material": "amorphous Pr₀.₆Zr₀.₄O₁.₀₃N₀.₄₄ on 4H-SiC", "family": "amorphous insulators on GaN and silicon carbide", "design": {"channel": "4H-SiC", "host": "Pr", "guest": "Zr", "share": 0.4, "nitrogen": 0.3}, "what": "one periodic stack of amorphous Pr₀.₆Zr₀.₄O₁.₀₃N₀.₄₄ and 4H-SiC(0001), with two interfaces", "formula": "Pr22Zr15C120H24N20O45Si120", "method": "Quenched from the melt with the learned potential PET-MAD, and partly relaxed in r²SCAN (our DFT code) with the channel's inner planes held. The barriers use this stack's line-up, HSE06 edges for the channel, and dielectric-dependent PBE0 edges for the vibrating glass. The channel is two mirrored halves, whose backs are capped with hydrogen and face each other across a gap.", "check_against_measurements": {"summary": "Barriers for holes were compared with 18 photoemission values from three groups, mostly of simple oxides on GaN. A change of insulator within one group's values was 0.63 eV off, against 1.03 eV for predicting no change, but among the metal oxides alone it was hardly better than predicting no change. Barriers for electrons failed the same check (1.6 eV off, no better than no change), and oxynitrides, the interface's own dipole and the other properties are unchecked.", "properties": {"barrier for holes": {"bar": "missed, with an error in a change of 0.63 eV, where 0.5 was allowed and predicting no change gives 1.03", "least_change_taken_as_resolved": "0.65 eV"}}, "failed": {"barrier for electrons": "an error in a change of 1.63 eV, against a bar of 0.50 and 1.60 for predicting no change"}}, "known_limit": "Against 12 measured cases on GaN and SiC, ten of this method's conduction edges were within about 0.8 eV, as often high as low. MgO's was about 3 eV too low, and that of an oxide of Al and Ti 1.5 eV too high. So a change in the barrier for electrons between insulators was no better than predicting none. Where our DFT code holds a lanthanide's 4f shell in the core, it uses pslibrary's PAW files with an added f projector. That projector was set by agreement with VASP, so a repeat in VASP isn't wholly independent.", "caveats": ["The learned potential treated Pr as La. DFT has Pr with its 4f shell in the core, so the edges leave out any 4f levels.", "By our own rule, a cell is partly crystallised if its cations' strongest Bragg peak is over half a perfect crystal's. Glassy ones have 0.15 to 0.4 of it, and some lie between.", "The hybrid's gaps of these glasses can miss those of real films by about 2 eV either way. Silica's is 9.9 eV against a measured 8.9 (Afanas'ev and Stesmans, 2000), and MgO's barriers on GaN are 2.3 eV for holes and 0.1 for electrons, against a measured 1.2 and 2.8 (Supardan and colleagues, 2019)."], "quench_ps": 13.8, "partly_crystallised": false, "strongest_bragg_peak_of_the_cations": 0.366, "barriers_ev": {"electrons": -0.754, "holes": 1.34}, "r2scan_gap_at_one_k_point_ev": 0.849, "largest_force_left_ev_angstrom": 0.066, "structure_from_learned_potential": {"lattice_angstrom": [[9.228, 5.328, 0.0], [-9.228, 5.328, 0.0], [0.0, 0.0, 46.416]], "sites_fractional": [["Si", 0.9975, 0.5024, 0.5918], ["Si", 0.1678, 0.8375, 0.5913], ["Si", 0.9969, 0.0029, 0.5918], ["Si", 0.1651, 0.3346, 0.5912], ["Si", 0.3324, 0.665, 0.592], ["Si", 0.3333, 0.1701, 0.5941], ["Si", 0.5056, 0.5056, 0.5891], ["Si", 0.6641, 0.833, 0.5852], ["Si", 0.5007, 0.9998, 0.5918], ["Si", 0.6695, 0.3409, 0.5918], ["Si", 0.8354, 0.6748, 0.5892], ["Si", 0.8334, 0.1708, 0.5891], ["C", 0.1667, 0.6684, 0.5781], ["C", 0.3356, 0.0038, 0.5782], ["C", 0.1663, 0.1686, 0.5779], ["C", 0.3337, 0.5007, 0.5772], ["C", 0.4957, 0.8328, 0.5765], ["C", 0.5003, 0.3347, 0.5777], ["C", 0.6686, 0.6698, 0.5746], ["C", 0.8323, 0.0027, 0.5759], ["C", 0.6652, 0.1697, 0.5775], ["C", 0.8341, 0.505, 0.5768], ["C", 0.0028, 0.8393, 0.5767], ["C", 0.0006, 0.3375, 0.5768], ["Si", 0.1665, 0.6669, 0.537], ["Si", 0.3337, 0.0011, 0.5372], ["Si", 0.167, 0.1669, 0.5371], ["Si", 0.3328, 0.4997, 0.5365], ["Si", 0.4988, 0.8331, 0.5359], ["Si", 0.4995, 0.3326, 0.5369], ["Si", 0.667, 0.667, 0.5349], ["Si", 0.8334, 0.0003, 0.5356], ["Si", 0.6658, 0.1673, 0.5366], ["Si", 0.8335, 0.5006, 0.5364], ["Si", 0.0012, 0.8348, 0.5364], ["Si", 0.0004, 0.3344, 0.5364], ["C", 0.1667, 0.5, 0.5227], ["C", 0.3333, 0.8333, 0.5227], ["C", 0.1667, 1.0, 0.5227], ["C", 0.3333, 0.3333, 0.5227], ["C", 0.5, 0.6667, 0.5227], ["C", 0.5, 0.1667, 0.5227], ["C", 0.6667, 0.5, 0.5227], ["C", 0.8333, 0.8333, 0.5227], ["C", 0.6667, 1.0, 0.5227], ["C", 0.8333, 0.3333, 0.5227], ["C", 0.0, 0.6667, 0.5227], ["C", 0.0, 0.1667, 0.5227], ["Si", 0.1667, 0.5, 0.4819], ["Si", 0.3333, 0.8333, 0.4819], ["Si", 0.1667, 1.0, 0.4819], ["Si", 0.3333, 0.3333, 0.4819], ["Si", 0.5, 0.6667, 0.4819], ["Si", 0.5, 0.1667, 0.4819], ["Si", 0.6667, 0.5, 0.4819], ["Si", 0.8333, 0.8333, 0.4819], ["Si", 0.6667, 1.0, 0.4819], ["Si", 0.8333, 0.3333, 0.4819], ["Si", 0.0, 0.6667, 0.4819], ["Si", 0.0, 0.1667, 0.4819], ["C", 0.1667, 0.6667, 0.4683], ["C", 0.3333, 0.0, 0.4683], ["C", 0.1667, 0.1667, 0.4683], ["C", 0.3333, 0.5, 0.4683], ["C", 0.5, 0.8333, 0.4683], ["C", 0.5, 0.3333, 0.4683], ["C", 0.6667, 0.6667, 0.4683], ["C", 0.8333, 0.0, 0.4683], ["C", 0.6667, 0.1667, 0.4683], ["C", 0.8333, 0.5, 0.4683], ["C", 0.0, 0.8333, 0.4683], ["C", 0.0, 0.3333, 0.4683], ["Si", 0.1667, 0.6667, 0.4277], ["Si", 0.3333, 0.0, 0.4277], ["Si", 0.1667, 0.1667, 0.4277], ["Si", 0.3333, 0.5, 0.4277], ["Si", 0.5, 0.8333, 0.4277], ["Si", 0.5, 0.3333, 0.4277], ["Si", 0.6667, 0.6667, 0.4277], ["Si", 0.8333, 0.0, 0.4277], ["Si", 0.6667, 0.1667, 0.4277], ["Si", 0.8333, 0.5, 0.4277], ["Si", 0.0, 0.8333, 0.4277], ["Si", 0.0, 0.3333, 0.4277], ["C", 1.0, 0.5, 0.4142], ["C", 0.1667, 0.8333, 0.4142], ["C", 0.0, 0.0, 0.4142], ["C", 0.1667, 0.3333, 0.4142], ["C", 0.3333, 0.6667, 0.4142], ["C", 0.3333, 0.1667, 0.4142], ["C", 0.5, 0.5, 0.4142], ["C", 0.6667, 0.8333, 0.4142], ["C", 0.5, 1.0, 0.4142], ["C", 0.6667, 0.3333, 0.4142], ["C", 0.8333, 0.6667, 0.4142], ["C", 0.8333, 0.1667, 0.4142], ["Si", 1.0, 0.5, 0.3734], ["Si", 0.1667, 0.8333, 0.3734], ["Si", 0.0, 0.0, 0.3734], ["Si", 0.1667, 0.3333, 0.3734], ["Si", 0.3333, 0.6667, 0.3734], ["Si", 0.3333, 0.1667, 0.3734], ["Si", 0.5, 0.5, 0.3734], ["Si", 0.6667, 0.8333, 0.3734], ["Si", 0.5, 1.0, 0.3734], ["Si", 0.6667, 0.3333, 0.3734], ["Si", 0.8333, 0.6667, 0.3734], ["Si", 0.8333, 0.1667, 0.3734], ["C", 0.1667, 0.6667, 0.3598], ["C", 0.3333, 0.0, 0.3598], ["C", 0.1667, 0.1667, 0.3598], ["C", 0.3333, 0.5, 0.3598], ["C", 0.5, 0.8333, 0.3598], ["C", 0.5, 0.3333, 0.3598], ["C", 0.6667, 0.6667, 0.3598], ["C", 0.8333, 0.0, 0.3598], ["C", 0.6667, 0.1667, 0.3598], ["C", 0.8333, 0.5, 0.3598], ["C", 0.0, 0.8333, 0.3598], ["C", 0.0, 0.3333, 0.3598], ["H", 0.1667, 0.6667, 0.3368], ["H", 0.3333, 0.0, 0.3368], ["H", 0.1667, 0.1667, 0.3368], ["H", 0.3333, 0.5, 0.3368], ["H", 0.5, 0.8333, 0.3368], ["H", 0.5, 0.3333, 0.3368], ["H", 0.6667, 0.6667, 0.3368], ["H", 0.8333, 0.0, 0.3368], ["H", 0.6667, 0.1667, 0.3368], ["H", 0.8333, 0.5, 0.3368], ["H", 0.0, 0.8333, 0.3368], ["H", 0.0, 0.3333, 0.3368], ["Si", 0.0026, 0.4986, 0.0002], ["Si", 0.1594, 0.8267, 0.9993], ["Si", 0.0053, 0.0022, 0.9995], ["Si", 0.1678, 0.3327, 0.0003], ["Si", 0.3369, 0.6695, 0.9987], ["Si", 0.3356, 0.1635, 0.9991], ["Si", 0.4954, 0.4944, 0.0008], ["Si", 0.6671, 0.8342, 0.0003], ["Si", 0.5019, 0.0025, 0.9995], ["Si", 0.6713, 0.339, 0.9991], ["Si", 0.8252, 0.6695, 0.9973], ["Si", 0.8375, 0.167, 0.0002], ["C", 0.1687, 0.6662, 0.0131], ["C", 0.3311, 0.9955, 0.0125], ["C", 0.1709, 0.1676, 0.0133], ["C", 0.3317, 0.5011, 0.0136], ["C", 0.5012, 0.836, 0.0129], ["C", 0.5011, 0.33, 0.0133], ["C", 0.6612, 0.6652, 0.0138], ["C", 0.8361, 0.9996, 0.0134], ["C", 0.6688, 0.169, 0.0129], ["C", 0.8362, 0.5048, 0.0125], ["C", 0.9972, 0.8325, 0.0128], ["C", 0.0016, 0.3328, 0.0139], ["Si", 0.1671, 0.6666, 0.054], ["Si", 0.3328, 0.9991, 0.0538], ["Si", 0.1676, 0.1668, 0.0541], ["Si", 0.3329, 0.5006, 0.0541], ["Si", 0.5, 0.8336, 0.054], ["Si", 0.5003, 0.3325, 0.0541], ["Si", 0.6661, 0.6665, 0.0541], ["Si", 0.8339, 0.9997, 0.0541], ["Si", 0.667, 0.1672, 0.0539], ["Si", 0.8337, 0.5012, 0.0535], ["Si", 0.9991, 0.8329, 0.0537], ["Si", 0.0002, 0.3333, 0.0544], ["C", 0.1667, 0.5, 0.0677], ["C", 0.3333, 0.8333, 0.0677], ["C", 0.1667, 1.0, 0.0677], ["C", 0.3333, 0.3333, 0.0677], ["C", 0.5, 0.6667, 0.0677], ["C", 0.5, 0.1667, 0.0677], ["C", 0.6667, 0.5, 0.0677], ["C", 0.8333, 0.8333, 0.0677], ["C", 0.6667, 1.0, 0.0677], ["C", 0.8333, 0.3333, 0.0677], ["C", 0.0, 0.6667, 0.0677], ["C", 0.0, 0.1667, 0.0677], ["Si", 0.1667, 0.5, 0.1085], ["Si", 0.3333, 0.8333, 0.1085], ["Si", 0.1667, 1.0, 0.1085], ["Si", 0.3333, 0.3333, 0.1085], ["Si", 0.5, 0.6667, 0.1085], ["Si", 0.5, 0.1667, 0.1085], ["Si", 0.6667, 0.5, 0.1085], ["Si", 0.8333, 0.8333, 0.1085], ["Si", 0.6667, 1.0, 0.1085], ["Si", 0.8333, 0.3333, 0.1085], ["Si", 0.0, 0.6667, 0.1085], ["Si", 0.0, 0.1667, 0.1085], ["C", 0.1667, 0.6667, 0.1221], ["C", 0.3333, 0.0, 0.1221], ["C", 0.1667, 0.1667, 0.1221], ["C", 0.3333, 0.5, 0.1221], ["C", 0.5, 0.8333, 0.1221], ["C", 0.5, 0.3333, 0.1221], ["C", 0.6667, 0.6667, 0.1221], ["C", 0.8333, 0.0, 0.1221], ["C", 0.6667, 0.1667, 0.1221], ["C", 0.8333, 0.5, 0.1221], ["C", 0.0, 0.8333, 0.1221], ["C", 0.0, 0.3333, 0.1221], ["Si", 0.1667, 0.6667, 0.1627], ["Si", 0.3333, 0.0, 0.1627], ["Si", 0.1667, 0.1667, 0.1627], ["Si", 0.3333, 0.5, 0.1627], ["Si", 0.5, 0.8333, 0.1627], ["Si", 0.5, 0.3333, 0.1627], ["Si", 0.6667, 0.6667, 0.1627], ["Si", 0.8333, 0.0, 0.1627], ["Si", 0.6667, 0.1667, 0.1627], ["Si", 0.8333, 0.5, 0.1627], ["Si", 0.0, 0.8333, 0.1627], ["Si", 0.0, 0.3333, 0.1627], ["C", 1.0, 0.5, 0.1762], ["C", 0.1667, 0.8333, 0.1762], ["C", 0.0, 0.0, 0.1762], ["C", 0.1667, 0.3333, 0.1762], ["C", 0.3333, 0.6667, 0.1762], ["C", 0.3333, 0.1667, 0.1762], ["C", 0.5, 0.5, 0.1762], ["C", 0.6667, 0.8333, 0.1762], ["C", 0.5, 1.0, 0.1762], ["C", 0.6667, 0.3333, 0.1762], ["C", 0.8333, 0.6667, 0.1762], ["C", 0.8333, 0.1667, 0.1762], ["Si", 1.0, 0.5, 0.217], ["Si", 0.1667, 0.8333, 0.217], ["Si", 0.0, 0.0, 0.217], ["Si", 0.1667, 0.3333, 0.217], ["Si", 0.3333, 0.6667, 0.217], ["Si", 0.3333, 0.1667, 0.217], ["Si", 0.5, 0.5, 0.217], ["Si", 0.6667, 0.8333, 0.217], ["Si", 0.5, 1.0, 0.217], ["Si", 0.6667, 0.3333, 0.217], ["Si", 0.8333, 0.6667, 0.217], ["Si", 0.8333, 0.1667, 0.217], ["C", 0.1667, 0.6667, 0.2306], ["C", 0.3333, 0.0, 0.2306], ["C", 0.1667, 0.1667, 0.2306], ["C", 0.3333, 0.5, 0.2306], ["C", 0.5, 0.8333, 0.2306], ["C", 0.5, 0.3333, 0.2306], ["C", 0.6667, 0.6667, 0.2306], ["C", 0.8333, 0.0, 0.2306], ["C", 0.6667, 0.1667, 0.2306], ["C", 0.8333, 0.5, 0.2306], ["C", 0.0, 0.8333, 0.2306], ["C", 0.0, 0.3333, 0.2306], ["H", 0.1667, 0.6667, 0.2536], ["H", 0.3333, 0.0, 0.2536], ["H", 0.1667, 0.1667, 0.2536], ["H", 0.3333, 0.5, 0.2536], ["H", 0.5, 0.8333, 0.2536], ["H", 0.5, 0.3333, 0.2536], ["H", 0.6667, 0.6667, 0.2536], ["H", 0.8333, 0.0, 0.2536], ["H", 0.6667, 0.1667, 0.2536], ["H", 0.8333, 0.5, 0.2536], ["H", 0.0, 0.8333, 0.2536], ["H", 0.0, 0.3333, 0.2536], ["Zr", 0.0078, 0.24, 0.7544], ["N", 0.8363, 0.4852, 0.8334], ["O", 0.6793, 0.3533, 0.6268], ["O", 0.1671, 0.8428, 0.6267], ["Zr", 0.691, 0.1773, 0.942], ["N", 0.3322, 0.399, 0.9119], ["O", 0.3395, 0.6631, 0.6269], ["Zr", 0.7054, 0.5682, 0.8184], ["O", 0.6839, 0.3447, 0.9635], ["O", 0.9867, 0.4979, 0.6269], ["O", 0.7557, 0.1775, 0.8536], ["O", 0.7889, 0.3352, 0.906], ["Zr", 0.8979, 0.2158, 0.8893], ["N", 0.5676, 0.2002, 0.7369], ["Pr", 0.3424, 0.4827, 0.8656], ["N", 0.7914, 0.7877, 0.8298], ["Pr", 0.3071, 0.5491, 0.7793], ["O", 0.2395, 0.3743, 0.8173], ["O", 0.6689, 0.8422, 0.9646], ["N", 0.0563, 0.4644, 0.7673], ["Pr", 0.5757, 0.6336, 0.9331], ["N", 0.2292, 0.3162, 0.7553], ["O", 0.0237, 0.1447, 0.9132], ["Zr", 0.9794, 0.5621, 0.7966], ["O", 0.1689, 0.329, 0.9647], ["N", 0.7168, 0.0471, 0.9106], ["Pr", 0.1909, 0.504, 0.9315], ["N", 0.0941, 0.739, 0.8934], ["O", 0.8339, 0.1638, 0.6238], ["Pr", 0.6495, 0.4941, 0.74], ["O", 0.5068, 0.0149, 0.9633], ["Pr", 0.6462, 0.9013, 0.7792], ["O", 0.0334, 0.8155, 0.6776], ["Zr", 0.3735, 0.9465, 0.7368], ["O", 0.8794, 0.594, 0.72], ["N", 0.7339, 0.131, 0.6776], ["Pr", 0.7398, 0.9374, 0.648], ["O", 0.3472, 0.0011, 0.6909], ["Pr", 0.6672, 0.8765, 0.8661], ["O", 0.0003, 0.0859, 0.7904], ["Zr", 0.7218, 0.1294, 0.7204], ["O", 0.486, 0.1615, 0.8244], ["Zr", 0.1371, 0.0052, 0.6517], ["Zr", 0.5991, 0.1945, 0.7822], ["Pr", 0.9522, 0.2446, 0.8225], ["O", 0.5116, 0.8111, 0.8224], ["O", 0.5553, 0.4638, 0.8492], ["Zr", 0.0351, 0.5433, 0.7248], ["O", 0.3457, 0.6765, 0.9629], ["N", 0.5539, 0.9177, 0.7268], ["Pr", 0.35, 0.8982, 0.8258], ["O", 0.8092, 0.8372, 0.9046], ["O", 0.9513, 0.3167, 0.7175], ["Pr", 0.2661, 0.761, 0.6655], ["O", 0.0152, 0.495, 0.9648], ["O", 0.4685, 0.698, 0.8899], ["N", 0.8946, 0.6895, 0.7838], ["N", 0.8397, 0.1613, 0.9632], ["Pr", 0.9672, 0.8871, 0.7184], ["Pr", 0.5356, 0.1692, 0.6595], ["Pr", 0.9066, 0.5855, 0.9353], ["O", 0.2273, 0.7269, 0.7285], ["O", 0.1153, 0.1069, 0.6886], ["O", 0.5088, 0.9866, 0.627], ["O", 0.2066, 0.0044, 0.7456], ["O", 0.4752, 0.4732, 0.9665], ["O", 0.332, 0.1497, 0.9635], ["Pr", 0.2844, 0.2073, 0.7984], ["O", 0.866, 0.0444, 0.7351], ["Pr", 0.3736, 0.4515, 0.656], ["Pr", 0.6259, 0.2915, 0.8642], ["N", 0.5513, 0.6572, 0.7531], ["O", 0.1621, 0.3414, 0.6265], ["Pr", 0.0361, 0.9459, 0.88], ["N", 0.0767, 0.4242, 0.877], ["Zr", 0.0341, 0.5798, 0.863], ["O", 0.5139, 0.4114, 0.6947], ["O", 0.1495, 0.9729, 0.8276], ["Pr", 0.8561, 0.5829, 0.66], ["Pr", 0.9783, 0.3101, 0.6609], ["O", 0.7347, 0.794, 0.6904], ["O", 0.0553, 0.5445, 0.6812], ["Pr", 0.3031, 0.9178, 0.9304], ["Zr", 0.965, 0.8857, 0.8049], ["N", 0.8039, 0.6737, 0.9612], ["O", 0.9409, 0.0913, 0.8578], ["N", 0.978, 0.0008, 0.6283], ["O", 0.5881, 0.4004, 0.7867], ["O", 0.5328, 0.5307, 0.6233], ["N", 0.4477, 0.9692, 0.7794], ["N", 0.3295, 0.167, 0.6311], ["Zr", 0.2281, 0.2157, 0.9346], ["Zr", 0.842, 0.9869, 0.939], ["O", 0.8301, 0.6902, 0.6236], ["O", 0.1427, 0.8088, 0.9638], ["O", 0.3853, 0.6359, 0.6858], ["O", 0.0164, 0.017, 0.964], ["Zr", 0.5502, 0.7374, 0.713], ["Pr", 0.3159, 0.2146, 0.718], ["N", 0.1481, 0.6488, 0.8237], ["O", 0.2495, 0.0715, 0.906], ["N", 0.7831, 0.1808, 0.7797]]}, "structure_after_r2scan": {"lattice_angstrom": [[9.228, 5.328, 0.0], [-9.228, 5.328, 0.0], [0.0, 0.0, 46.416]], "sites_fractional": [["Si", 0.9977, 0.501, 0.5921], ["Si", 0.1683, 0.8354, 0.5912], ["Si", 0.9961, 0.0003, 0.5923], ["Si", 0.165, 0.333, 0.5918], ["Si", 0.3317, 0.6631, 0.5922], ["Si", 0.332, 0.1674, 0.5947], ["Si", 0.5045, 0.5047, 0.5895], ["Si", 0.665, 0.8317, 0.58], ["Si", 0.502, 0.0001, 0.592], ["Si", 0.6686, 0.3388, 0.5925], ["Si", 0.837, 0.6727, 0.5898], ["Si", 0.832, 0.1704, 0.5893], ["C", 0.1667, 0.6669, 0.5783], ["C", 0.336, 0.0023, 0.5785], ["C", 0.1653, 0.1667, 0.5785], ["C", 0.3332, 0.4995, 0.5775], ["C", 0.4971, 0.8318, 0.577], ["C", 0.4996, 0.3338, 0.5785], ["C", 0.6693, 0.6678, 0.5748], ["C", 0.8318, 0.0015, 0.5762], ["C", 0.6649, 0.1692, 0.5776], ["C", 0.8336, 0.5027, 0.5774], ["C", 0.003, 0.8378, 0.577], ["C", 0.0006, 0.3359, 0.5774], ["Si", 0.166, 0.666, 0.5371], ["Si", 0.3341, 0.0015, 0.5373], ["Si", 0.1672, 0.1664, 0.5374], ["Si", 0.3321, 0.4988, 0.5367], ["Si", 0.4981, 0.8329, 0.5353], ["Si", 0.499, 0.3321, 0.5372], ["Si", 0.6672, 0.6657, 0.5344], ["Si", 0.8342, 0.0009, 0.535], ["Si", 0.6657, 0.168, 0.5367], ["Si", 0.8337, 0.5002, 0.5367], ["Si", 0.0016, 0.8345, 0.5365], ["Si", 0.0004, 0.3346, 0.5366], ["C", 0.1667, 0.5, 0.5227], ["C", 0.3333, 0.8333, 0.5227], ["C", 0.1667, 1.0, 0.5227], ["C", 0.3333, 0.3333, 0.5227], ["C", 0.5, 0.6667, 0.5227], ["C", 0.5, 0.1667, 0.5227], ["C", 0.6667, 0.5, 0.5227], ["C", 0.8333, 0.8333, 0.5227], ["C", 0.6667, 1.0, 0.5227], ["C", 0.8333, 0.3333, 0.5227], ["C", 0.0, 0.6667, 0.5227], ["C", 0.0, 0.1667, 0.5227], ["Si", 0.1667, 0.5, 0.4819], ["Si", 0.3333, 0.8333, 0.4819], ["Si", 0.1667, 1.0, 0.4819], ["Si", 0.3333, 0.3333, 0.4819], ["Si", 0.5, 0.6667, 0.4819], ["Si", 0.5, 0.1667, 0.4819], ["Si", 0.6667, 0.5, 0.4819], ["Si", 0.8333, 0.8333, 0.4819], ["Si", 0.6667, 1.0, 0.4819], ["Si", 0.8333, 0.3333, 0.4819], ["Si", 0.0, 0.6667, 0.4819], ["Si", 0.0, 0.1667, 0.4819], ["C", 0.1667, 0.6667, 0.4683], ["C", 0.3333, 0.0, 0.4683], ["C", 0.1667, 0.1667, 0.4683], ["C", 0.3333, 0.5, 0.4683], ["C", 0.5, 0.8333, 0.4683], ["C", 0.5, 0.3333, 0.4683], ["C", 0.6667, 0.6667, 0.4683], ["C", 0.8333, 0.0, 0.4683], ["C", 0.6667, 0.1667, 0.4683], ["C", 0.8333, 0.5, 0.4683], ["C", 0.0, 0.8333, 0.4683], ["C", 0.0, 0.3333, 0.4683], ["Si", 0.1667, 0.6667, 0.4277], ["Si", 0.3333, 0.0, 0.4277], ["Si", 0.1667, 0.1667, 0.4277], ["Si", 0.3333, 0.5, 0.4277], ["Si", 0.5, 0.8333, 0.4277], ["Si", 0.5, 0.3333, 0.4277], ["Si", 0.6667, 0.6667, 0.4277], ["Si", 0.8333, 0.0, 0.4277], ["Si", 0.6667, 0.1667, 0.4277], ["Si", 0.8333, 0.5, 0.4277], ["Si", 0.0, 0.8333, 0.4277], ["Si", 0.0, 0.3333, 0.4277], ["C", 1.0, 0.5, 0.4142], ["C", 0.1667, 0.8333, 0.4142], ["C", 0.0, 0.0, 0.4142], ["C", 0.1667, 0.3333, 0.4142], ["C", 0.3333, 0.6667, 0.4142], ["C", 0.3333, 0.1667, 0.4142], ["C", 0.5, 0.5, 0.4142], ["C", 0.6667, 0.8333, 0.4142], ["C", 0.5, 1.0, 0.4142], ["C", 0.6667, 0.3333, 0.4142], ["C", 0.8333, 0.6667, 0.4142], ["C", 0.8333, 0.1667, 0.4142], ["Si", 1.0, 0.5, 0.3734], ["Si", 0.1667, 0.8333, 0.3734], ["Si", 0.0, 0.0, 0.3734], ["Si", 0.1667, 0.3333, 0.3734], ["Si", 0.3333, 0.6667, 0.3734], ["Si", 0.3333, 0.1667, 0.3734], ["Si", 0.5, 0.5, 0.3734], ["Si", 0.6667, 0.8333, 0.3734], ["Si", 0.5, 1.0, 0.3734], ["Si", 0.6667, 0.3333, 0.3734], ["Si", 0.8333, 0.6667, 0.3734], ["Si", 0.8333, 0.1667, 0.3734], ["C", 0.1667, 0.6667, 0.3598], ["C", 0.3333, 0.0, 0.3598], ["C", 0.1667, 0.1667, 0.3598], ["C", 0.3333, 0.5, 0.3598], ["C", 0.5, 0.8333, 0.3598], ["C", 0.5, 0.3333, 0.3598], ["C", 0.6667, 0.6667, 0.3598], ["C", 0.8333, 0.0, 0.3598], ["C", 0.6667, 0.1667, 0.3598], ["C", 0.8333, 0.5, 0.3598], ["C", 0.0, 0.8333, 0.3598], ["C", 0.0, 0.3333, 0.3598], ["H", 0.1667, 0.6667, 0.3368], ["H", 0.3333, 0.0, 0.3368], ["H", 0.1667, 0.1667, 0.3368], ["H", 0.3333, 0.5, 0.3368], ["H", 0.5, 0.8333, 0.3368], ["H", 0.5, 0.3333, 0.3368], ["H", 0.6667, 0.6667, 0.3368], ["H", 0.8333, 0.0, 0.3368], ["H", 0.6667, 0.1667, 0.3368], ["H", 0.8333, 0.5, 0.3368], ["H", 0.0, 0.8333, 0.3368], ["H", 0.0, 0.3333, 0.3368], ["Si", 0.0018, 0.4973, 0.0002], ["Si", 0.1572, 0.8243, 0.0001], ["Si", 0.0044, 0.001, 1.0], ["Si", 0.1668, 0.3314, 0.0004], ["Si", 0.3356, 0.6677, 0.9986], ["Si", 0.3344, 0.1621, 0.9995], ["Si", 0.494, 0.4923, 0.0006], ["Si", 0.6655, 0.833, 0.0004], ["Si", 0.5013, 0.0013, 0.9995], ["Si", 0.6706, 0.3367, 0.9991], ["Si", 0.8236, 0.6685, 0.9973], ["Si", 0.8361, 0.1653, 0.0], ["C", 0.1677, 0.6644, 0.0132], ["C", 0.3302, 0.9939, 0.0124], ["C", 0.1701, 0.1668, 0.0135], ["C", 0.331, 0.4998, 0.0135], ["C", 0.4999, 0.8347, 0.0128], ["C", 0.5008, 0.3289, 0.0133], ["C", 0.6598, 0.664, 0.0136], ["C", 0.835, 0.9983, 0.0134], ["C", 0.6679, 0.1674, 0.0129], ["C", 0.8355, 0.5034, 0.0122], ["C", 0.9958, 0.8313, 0.0131], ["C", 0.0005, 0.3313, 0.0137], ["Si", 0.1671, 0.6661, 0.054], ["Si", 0.3326, 0.9987, 0.0538], ["Si", 0.1675, 0.1668, 0.0542], ["Si", 0.3327, 0.5004, 0.0541], ["Si", 0.4996, 0.8333, 0.0539], ["Si", 0.5003, 0.3322, 0.054], ["Si", 0.6656, 0.6662, 0.054], ["Si", 0.8337, 0.9995, 0.0541], ["Si", 0.6668, 0.1669, 0.0539], ["Si", 0.8337, 0.5011, 0.0535], ["Si", 0.9987, 0.8325, 0.0538], ["Si", 0.0, 0.3329, 0.0543], ["C", 0.1667, 0.5, 0.0677], ["C", 0.3333, 0.8333, 0.0677], ["C", 0.1667, 1.0, 0.0677], ["C", 0.3333, 0.3333, 0.0677], ["C", 0.5, 0.6667, 0.0677], ["C", 0.5, 0.1667, 0.0677], ["C", 0.6667, 0.5, 0.0677], ["C", 0.8333, 0.8333, 0.0677], ["C", 0.6667, 1.0, 0.0677], ["C", 0.8333, 0.3333, 0.0677], ["C", 0.0, 0.6667, 0.0677], ["C", 0.0, 0.1667, 0.0677], ["Si", 0.1667, 0.5, 0.1085], ["Si", 0.3333, 0.8333, 0.1085], ["Si", 0.1667, 1.0, 0.1085], ["Si", 0.3333, 0.3333, 0.1085], ["Si", 0.5, 0.6667, 0.1085], ["Si", 0.5, 0.1667, 0.1085], ["Si", 0.6667, 0.5, 0.1085], ["Si", 0.8333, 0.8333, 0.1085], ["Si", 0.6667, 1.0, 0.1085], ["Si", 0.8333, 0.3333, 0.1085], ["Si", 0.0, 0.6667, 0.1085], ["Si", 0.0, 0.1667, 0.1085], ["C", 0.1667, 0.6667, 0.1221], ["C", 0.3333, 0.0, 0.1221], ["C", 0.1667, 0.1667, 0.1221], ["C", 0.3333, 0.5, 0.1221], ["C", 0.5, 0.8333, 0.1221], ["C", 0.5, 0.3333, 0.1221], ["C", 0.6667, 0.6667, 0.1221], ["C", 0.8333, 0.0, 0.1221], ["C", 0.6667, 0.1667, 0.1221], ["C", 0.8333, 0.5, 0.1221], ["C", 0.0, 0.8333, 0.1221], ["C", 0.0, 0.3333, 0.1221], ["Si", 0.1667, 0.6667, 0.1627], ["Si", 0.3333, 0.0, 0.1627], ["Si", 0.1667, 0.1667, 0.1627], ["Si", 0.3333, 0.5, 0.1627], ["Si", 0.5, 0.8333, 0.1627], ["Si", 0.5, 0.3333, 0.1627], ["Si", 0.6667, 0.6667, 0.1627], ["Si", 0.8333, 0.0, 0.1627], ["Si", 0.6667, 0.1667, 0.1627], ["Si", 0.8333, 0.5, 0.1627], ["Si", 0.0, 0.8333, 0.1627], ["Si", 0.0, 0.3333, 0.1627], ["C", 1.0, 0.5, 0.1762], ["C", 0.1667, 0.8333, 0.1762], ["C", 0.0, 0.0, 0.1762], ["C", 0.1667, 0.3333, 0.1762], ["C", 0.3333, 0.6667, 0.1762], ["C", 0.3333, 0.1667, 0.1762], ["C", 0.5, 0.5, 0.1762], ["C", 0.6667, 0.8333, 0.1762], ["C", 0.5, 1.0, 0.1762], ["C", 0.6667, 0.3333, 0.1762], ["C", 0.8333, 0.6667, 0.1762], ["C", 0.8333, 0.1667, 0.1762], ["Si", 1.0, 0.5, 0.217], ["Si", 0.1667, 0.8333, 0.217], ["Si", 0.0, 0.0, 0.217], ["Si", 0.1667, 0.3333, 0.217], ["Si", 0.3333, 0.6667, 0.217], ["Si", 0.3333, 0.1667, 0.217], ["Si", 0.5, 0.5, 0.217], ["Si", 0.6667, 0.8333, 0.217], ["Si", 0.5, 1.0, 0.217], ["Si", 0.6667, 0.3333, 0.217], ["Si", 0.8333, 0.6667, 0.217], ["Si", 0.8333, 0.1667, 0.217], ["C", 0.1667, 0.6667, 0.2306], ["C", 0.3333, 0.0, 0.2306], ["C", 0.1667, 0.1667, 0.2306], ["C", 0.3333, 0.5, 0.2306], ["C", 0.5, 0.8333, 0.2306], ["C", 0.5, 0.3333, 0.2306], ["C", 0.6667, 0.6667, 0.2306], ["C", 0.8333, 0.0, 0.2306], ["C", 0.6667, 0.1667, 0.2306], ["C", 0.8333, 0.5, 0.2306], ["C", 0.0, 0.8333, 0.2306], ["C", 0.0, 0.3333, 0.2306], ["H", 0.1667, 0.6667, 0.2536], ["H", 0.3333, 0.0, 0.2536], ["H", 0.1667, 0.1667, 0.2536], ["H", 0.3333, 0.5, 0.2536], ["H", 0.5, 0.8333, 0.2536], ["H", 0.5, 0.3333, 0.2536], ["H", 0.6667, 0.6667, 0.2536], ["H", 0.8333, 0.0, 0.2536], ["H", 0.6667, 0.1667, 0.2536], ["H", 0.8333, 0.5, 0.2536], ["H", 0.0, 0.8333, 0.2536], ["H", 0.0, 0.3333, 0.2536], ["Zr", 0.0053, 0.2199, 0.7543], ["N", 0.8402, 0.4843, 0.8327], ["O", 0.677, 0.3466, 0.628], ["O", 0.1681, 0.8396, 0.6267], ["Zr", 0.6931, 0.1762, 0.9411], ["N", 0.3365, 0.4018, 0.9117], ["O", 0.3412, 0.6651, 0.6271], ["Zr", 0.7038, 0.563, 0.8163], ["O", 0.6859, 0.3407, 0.9634], ["O", 0.9884, 0.4962, 0.6276], ["O", 0.762, 0.1714, 0.8524], ["O", 0.7906, 0.3387, 0.9045], ["Zr", 0.903, 0.2106, 0.8882], ["N", 0.5661, 0.1859, 0.7368], ["Pr", 0.3486, 0.4883, 0.8656], ["N", 0.7842, 0.7833, 0.8268], ["Pr", 0.3016, 0.5282, 0.7779], ["O", 0.244, 0.3697, 0.818], ["O", 0.6671, 0.8428, 0.9646], ["N", 0.0461, 0.441, 0.769], ["Pr", 0.5726, 0.6377, 0.9338], ["N", 0.2305, 0.301, 0.7549], ["O", 0.0267, 0.1412, 0.9134], ["Zr", 0.9873, 0.5642, 0.7968], ["O", 0.1664, 0.3253, 0.9646], ["N", 0.7223, 0.0461, 0.9097], ["Pr", 0.1868, 0.4985, 0.932], ["N", 0.0913, 0.7319, 0.8947], ["O", 0.8289, 0.1583, 0.6239], ["Pr", 0.6383, 0.4693, 0.7382], ["O", 0.5085, 0.0153, 0.9632], ["Pr", 0.6372, 0.8829, 0.7803], ["O", 0.0329, 0.7986, 0.6769], ["Zr", 0.3633, 0.9232, 0.7366], ["O", 0.8691, 0.5738, 0.7193], ["N", 0.7281, 0.1121, 0.678], ["Pr", 0.7227, 0.9312, 0.6479], ["O", 0.3462, 0.9778, 0.6914], ["Pr", 0.6755, 0.8764, 0.8658], ["O", 0.0104, 0.0861, 0.791], ["Zr", 0.7178, 0.1102, 0.7211], ["O", 0.4809, 0.1533, 0.8239], ["Zr", 0.1276, 0.9917, 0.6512], ["Zr", 0.5952, 0.1767, 0.7818], ["Pr", 0.9587, 0.2426, 0.8215], ["O", 0.5127, 0.8059, 0.8246], ["O", 0.5575, 0.4629, 0.8475], ["Zr", 0.0254, 0.5219, 0.7253], ["O", 0.3445, 0.6746, 0.9625], ["N", 0.5505, 0.9015, 0.7279], ["Pr", 0.3513, 0.8909, 0.8257], ["O", 0.8124, 0.8325, 0.9044], ["O", 0.951, 0.2987, 0.7173], ["Pr", 0.2508, 0.7422, 0.6649], ["O", 0.0133, 0.4925, 0.9648], ["O", 0.4762, 0.7022, 0.8902], ["N", 0.9034, 0.6891, 0.7825], ["N", 0.8381, 0.1571, 0.9629], ["Pr", 0.9588, 0.8631, 0.7181], ["Pr", 0.5285, 0.1594, 0.6602], ["Pr", 0.9066, 0.5852, 0.9359], ["O", 0.2184, 0.7038, 0.7309], ["O", 0.1087, 0.0884, 0.6892], ["O", 0.5136, 0.9846, 0.6272], ["O", 0.2018, 0.9831, 0.7459], ["O", 0.4713, 0.4682, 0.9664], ["O", 0.3292, 0.1449, 0.9638], ["Pr", 0.2858, 0.198, 0.8], ["O", 0.8635, 0.0222, 0.7362], ["Pr", 0.3746, 0.4351, 0.656], ["Pr", 0.6388, 0.2956, 0.8618], ["N", 0.5504, 0.6382, 0.7525], ["O", 0.1636, 0.3389, 0.6274], ["Pr", 0.043, 0.9444, 0.8806], ["N", 0.0823, 0.4229, 0.8773], ["Zr", 0.036, 0.5762, 0.8638], ["O", 0.509, 0.377, 0.6918], ["O", 0.1476, 0.9657, 0.8287], ["Pr", 0.8496, 0.5671, 0.6597], ["Pr", 0.9753, 0.2999, 0.6603], ["O", 0.7307, 0.7794, 0.6903], ["O", 0.0476, 0.5276, 0.682], ["Pr", 0.3001, 0.9167, 0.9328], ["Zr", 0.9665, 0.8819, 0.8044], ["N", 0.7994, 0.6749, 0.9611], ["O", 0.9482, 0.0871, 0.8577], ["N", 0.9696, 0.9937, 0.6289], ["O", 0.5888, 0.3862, 0.7857], ["O", 0.5349, 0.5368, 0.6237], ["N", 0.4417, 0.9526, 0.7795], ["N", 0.3246, 0.1603, 0.6322], ["Zr", 0.2335, 0.2182, 0.9348], ["Zr", 0.8447, 0.9825, 0.9392], ["O", 0.8295, 0.6855, 0.6241], ["O", 0.134, 0.8011, 0.9647], ["O", 0.3814, 0.6191, 0.6859], ["O", 0.0163, 0.0155, 0.9645], ["Zr", 0.5477, 0.7238, 0.713], ["Pr", 0.3063, 0.191, 0.7182], ["N", 0.1507, 0.6448, 0.8248], ["O", 0.2524, 0.0709, 0.9066], ["N", 0.7762, 0.1576, 0.7793]]}, "definitions": "The barrier for holes is the channel's valence edge less the insulator's, and that for electrons is the insulator's conduction edge less the channel's. By our own rule, the glass's valence edge passes over one filled level for every 20 anions, which in oxides usually puts it 0.2 to 0.7 eV under the highest, and with nitrogen can put it further. Its conduction edge passes over up to as many empty levels that are spread over fewer than ten atoms.", "run_times": ["r²SCAN and HSE06 on the channel's crystal in our DFT code (8 atoms): 8 s on 16 vCPUs (Intel Xeon).", "melt, quench and vibrations of the glass with PET-MAD, 6 runs (99 atoms): 1,447 to 1,537 s each on 4 vCPUs (AMD EPYC).", "r²SCAN relaxation of the glass in our DFT code, 6 runs (99 atoms): 322 to 1,583 s each on 16 vCPUs (Intel Xeon).", "levels of the glass in our DFT code, once with HSE06 and twice with dielectric-dependent PBE0, 6 runs (99 atoms): 261 to 982 s each on 16 vCPUs (AMD EPYC, Intel Xeon).", "melt and quench of the insulator on the channel with PET-MAD, 10 runs (270 atoms): 1,087 to 1,876 s each on 16 vCPUs (AMD EPYC).", "r²SCAN relaxation of the stack in our DFT code, 10 runs (366 atoms): 332 to 1,128 s each on 16 vCPUs (AMD EPYC, Intel Xeon)."]}